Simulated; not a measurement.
{"material": "amorphous Al₇₄Lu₂₆ oxide", "family": "amorphous high-κ oxides", "design": {"base": "Al", "second": "Lu", "second_percent": 26, "third": null, "third_percent": 0, "fourth": null, "fourth_percent": 0, "nitrogen": 0}, "nominal_atomic_percent": {"Al": 29.6, "Lu": 10.4, "O": 60.0}, "method": "One cell of this glass, which learned potentials quenched from the melt and DFT then relaxed. One cell's values scatter about the glass's. Springs kept the hot anions from pairing. So fast a quench leaves more disorder than a real glass has, and the composition may really crystallise or unmix. VASP then calculated the cells in r²SCAN+rVV10 at one k-point, without spin. A cell counts as relaxed if no force is over 0.15 eV/Å. A learned potential proposes how the ions follow a strain or a field, and directions in which it slides are pinned. That can leave one cell's modulus a fifth too high. The moduli are Voigt's averages, an upper bound. Neighbours are counted within 1.32 times the cation's usual distance to its three nearest anions, and their means are over the cations. The mean bond length averages each kind of bond's median. The formation energy is from the elements' crystals and molecules, whose runs had their own cutoff and k-meshes, with no correction. The electrons' responses are plain r²SCAN's. The spectrum is of independent electrons on a finer mesh, with the empty bands raised by HSE06's shift. Tauc's line is fitted where α is 30,000 to 200,000 per cm, and no gap is given where it ends well below the cells' lowest transitions. The index is at 633 nm, from ε∞ in a finite field, with that spectrum's dispersion.", "check_against_measurements": {"summary": "Against measurements on dense films and bulk glasses of oxides and oxynitrides, this method's mean error, and its root-mean-square error in a change, were: density 1% low and 5% (45 cases); Young's modulus 18% low and 21% (29 cases); index 1% high and 3% (34 cases); dielectric constant κ 3% low and 37% (76 cases); Tauc gap 13% low and 23% (31 cases, and 1 with no value). Over amorphous materials of all sorts, they were 1% high and 2% for 50 bond lengths, and 1% high and 13% for 53 coordination numbers. No formation energy or thermal conductivity was compared.", "properties": {"density": {"bar": "met", "least_change_taken_as_resolved": "12%"}, "Young's modulus": {"bar": "missed, with an error in a change of 21% (23% among films), against a bar of 11% and 64% for predicting no change", "least_change_taken_as_resolved": "26%"}, "refractive index": {"bar": "missed, with an error in a change of 4.1% among films, against a bar of 3.5% and 19% for predicting no change", "least_change_taken_as_resolved": "7%"}, "dielectric constant κ": {"bar": "missed, with an error in a change of 37% (45% among films), against a bar of 15% and 90% for predicting no change", "least_change_taken_as_resolved": "57%"}, "Tauc gap": {"bar": "missed, with an error in a change of 23%, against a bar of 9% and 39% for predicting no change", "least_change_taken_as_resolved": "26%"}, "mean bond length": {"bar": "missed, with an error in a change of 2.7% among films, against a bar of 2% and 22% for predicting no change", "least_change_taken_as_resolved": "4%"}, "mean coordination number": {"bar": "missed, with an error in a change of 13% (15% among films), against a bar of 10% and 69% for predicting no change", "least_change_taken_as_resolved": "17%"}}}, "atoms_in_the_cell": {"Al": 30, "Lu": 10, "O": 60}, "density_g_per_cm3": 4.815, "youngs_modulus_gpa": 140.115, "mean_coordination": 4.975, "mean_bond_length_angstrom": 1.947, "formation_energy_ev_per_atom": -3.343, "static_dielectric_constant": 9.28, "refractive_index": 1.733, "tauc_gap_ev": 5.205, "bulk_modulus_gpa": 106.649, "shear_modulus_gpa": 54.688, "electronic_dielectric_constant": 2.948, "hse06_gap_between_levels_at_gamma_ev": 5.263, "failures": [], "structure_from_the_learned_potential": {"cubic_cell_side_angstrom": 10.693, "positions_angstrom": {"Al": [[6.453, 3.024, 3.714], [7.49, 6.95, 5.508], [1.786, 6.804, 3.986], [1.204, 6.825, 0.719], [6.28, 4.365, 6.242], [10.446, 5.312, 5.768], [1.365, 8.774, 6.732], [9.56, 8.576, 0.496], [7.62, 0.075, 4.523], [6.454, 6.688, 8.465], [7.736, 4.11, 9.003], [2.551, 8.975, 9.699], [6.124, 3.794, 0.507], [10.17, 10.599, 5.024], [7.106, 9.591, 7.229], [5.686, 9.709, 9.961], [0.859, 4.373, 2.717], [4.373, 6.364, 5.036], [8.637, 2.64, 6.233], [2.429, 3.909, 0.016], [6.764, 7.046, 0.496], [8.423, 8.656, 2.937], [10.159, 9.962, 8.301], [1.071, 9.276, 2.464], [2.483, 0.011, 4.357], [1.482, 0.715, 7.399], [6.497, 0.749, 1.908], [4.612, 4.22, 8.461], [3.32, 10.383, 1.299], [9.694, 3.458, 0.335]], "Lu": [[9.644, 6.483, 8.539], [3.185, 3.297, 5.378], [2.666, 6.248, 7.951], [0.531, 3.42, 8.138], [0.776, 0.852, 10.594], [5.373, 8.888, 3.278], [3.826, 2.374, 2.475], [8.279, 1.124, 9.595], [4.395, 9.514, 6.661], [4.067, 6.087, 1.47]], "O": [[0.648, 5.554, 7.377], [0.64, 5.444, 4.198], [2.532, 10.315, 6.133], [1.292, 7.473, 2.389], [6.709, 0.232, 0.132], [0.232, 10.286, 6.584], [1.983, 2.296, 6.922], [7.222, 9.975, 2.765], [0.786, 10.594, 3.849], [6.877, 1.377, 3.652], [2.873, 4.285, 8.997], [5.857, 3.619, 9.466], [9.609, 1.663, 0.434], [10.426, 7.164, 10.553], [8.067, 2.592, 7.931], [10.076, 3.63, 6.185], [2.87, 8.375, 7.832], [9.082, 6.366, 5.991], [4.87, 3.533, 6.867], [7.697, 6.166, 9.676], [7.053, 7.807, 7.105], [1.658, 9.572, 0.729], [3.527, 1.354, 4.403], [4.55, 8.115, 5.169], [4.9, 3.7, 4.019], [6.428, 10.137, 5.678], [8.478, 10.284, 7.922], [0.102, 8.282, 7.963], [4.801, 6.008, 8.374], [7.296, 7.651, 3.912], [9.777, 9.901, 10.066], [1.783, 10.39, 8.856], [2.88, 9.592, 2.989], [6.166, 8.027, 9.761], [7.384, 3.453, 5.208], [4.007, 3.909, 0.816], [2.569, 1.288, 1.1], [9.639, 4.403, 9.3], [0.954, 3.066, 10.333], [4.835, 0.191, 2.118], [6.089, 5.47, 1.046], [2.13, 3.389, 3.354], [8.94, 1.142, 5.34], [2.527, 7.225, 10.285], [10.015, 9.138, 2.115], [1.787, 5.202, 1.183], [6.127, 2.637, 1.858], [7.871, 3.407, 10.687], [1.428, 7.888, 5.266], [7.18, 5.101, 7.58], [6.03, 5.868, 5.37], [3.993, 9.744, 10.43], [5.305, 7.798, 1.553], [8.104, 7.91, 1.239], [3.176, 5.525, 6.003], [5.723, 10.102, 8.228], [3.469, 6.35, 3.498], [8.95, 9.494, 4.517], [10.095, 4.119, 1.877], [10.638, 1.228, 8.449]]}}, "structure_relaxed_by_dft": {"cubic_cell_side_angstrom": 10.666, "positions_angstrom": {"Al": [[6.473, 3.032, 3.687], [7.475, 6.931, 5.493], [1.804, 6.788, 3.99], [1.191, 6.786, 0.712], [6.271, 4.347, 6.223], [10.429, 5.288, 5.746], [1.378, 8.775, 6.711], [9.532, 8.537, 0.499], [7.608, 0.068, 4.502], [6.424, 6.67, 8.434], [7.702, 4.098, 8.975], [2.533, 8.952, 9.658], [6.102, 3.779, 0.501], [10.139, 10.556, 5.007], [7.101, 9.564, 7.214], [5.668, 9.679, 9.945], [0.851, 4.357, 2.71], [4.369, 6.379, 5.05], [8.63, 2.631, 6.2], [2.428, 3.867, 0.039], [6.742, 7.018, 0.48], [8.399, 8.609, 2.931], [10.159, 9.92, 8.299], [1.073, 9.231, 2.468], [2.469, 0.009, 4.348], [1.447, 0.727, 7.371], [6.502, 0.743, 1.906], [4.574, 4.188, 8.441], [3.313, 10.358, 1.282], [9.645, 3.454, 0.352]], "Lu": [[9.585, 6.463, 8.474], [3.18, 3.309, 5.357], [2.646, 6.258, 7.951], [0.552, 3.42, 8.144], [0.756, 0.857, 10.587], [5.34, 8.868, 3.27], [3.86, 2.349, 2.471], [8.252, 1.119, 9.553], [4.399, 9.596, 6.638], [4.047, 6.074, 1.458]], "O": [[0.643, 5.537, 7.349], [0.656, 5.428, 4.188], [2.486, 10.312, 6.125], [1.322, 7.434, 2.379], [6.691, 0.215, 0.143], [0.205, 10.259, 6.575], [2.007, 2.294, 6.92], [7.213, 9.944, 2.761], [0.778, 10.562, 3.83], [6.864, 1.376, 3.648], [2.84, 4.251, 8.985], [5.835, 3.603, 9.433], [9.56, 1.66, 0.465], [10.391, 7.129, 10.52], [8.024, 2.592, 7.88], [10.077, 3.606, 6.161], [2.892, 8.383, 7.818], [9.066, 6.344, 5.973], [4.859, 3.515, 6.847], [7.658, 6.143, 9.66], [7.048, 7.784, 7.089], [1.656, 9.555, 0.737], [3.54, 1.332, 4.418], [4.529, 8.126, 5.195], [4.914, 3.702, 4.006], [6.422, 10.121, 5.669], [8.48, 10.233, 7.906], [0.135, 8.246, 7.948], [4.777, 5.974, 8.353], [7.255, 7.616, 3.895], [9.755, 9.87, 10.053], [1.712, 10.345, 8.823], [2.884, 9.571, 2.979], [6.133, 7.999, 9.718], [7.39, 3.466, 5.18], [4.018, 3.88, 0.802], [2.584, 1.306, 1.073], [9.598, 4.386, 9.277], [0.926, 3.07, 10.349], [4.827, 0.198, 2.111], [6.077, 5.452, 1.05], [2.128, 3.37, 3.329], [8.923, 1.132, 5.314], [2.51, 7.204, 10.247], [9.995, 9.08, 2.121], [1.789, 5.17, 1.186], [6.128, 2.628, 1.849], [7.839, 3.394, 10.653], [1.427, 7.902, 5.235], [7.164, 5.097, 7.558], [6.01, 5.863, 5.381], [3.969, 9.736, 10.381], [5.281, 7.797, 1.512], [8.07, 7.888, 1.229], [3.149, 5.533, 5.979], [5.742, 10.116, 8.226], [3.494, 6.375, 3.503], [8.924, 9.442, 4.515], [10.04, 4.136, 1.893], [10.595, 1.255, 8.43]]}}, "run_times": ["melt and quench on the learned potential PET-MAD-S 1.6 (with VASP's single points, to correct its pressure), 6 runs (100 atoms): 4,341 to 7,969 s each on 4 vCPUs (AMD EPYC, Intel Xeon).", "r²SCAN+rVV10 relaxation in VASP, 6 runs (100 atoms): 760 to 1,348 s each on 16 vCPUs (AMD EPYC, Intel Xeon).", "r²SCAN response to a field in VASP, 4 runs (100 atoms): 1,438 to 3,463 s each on 16 vCPUs (AMD EPYC, Intel Xeon).", "r²SCAN+rVV10 force constants in VASP, 4 runs (100 atoms): 467 to 1,064 s each on 16 vCPUs (AMD EPYC, Intel Xeon).", "r²SCAN+rVV10 elastic constants in VASP, 6 runs (100 atoms): 730 to 1,558 s each on 16 vCPUs (AMD EPYC, Intel Xeon).", "HSE06 levels in VASP, 4 runs (100 atoms): 122 to 455 s each on 16 vCPUs (AMD EPYC, Intel Xeon).", "r²SCAN optical spectrum in VASP, 4 runs (100 atoms): 502 to 1,339 s each on 16 vCPUs (AMD EPYC)."]}